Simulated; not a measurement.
{"formula": "Na2BiAtO6", "space_group": "P2_1/c", "property": "electric field gradients and quadrupole couplings", "method": {"name": "r²SCAN", "program": "dft", "known_error": "In our tests on 74 crystals, 83 quadrupole couplings of various elements lay typically 10% from the measured ones, and within 25% four times in five, though small ones can be far off."}, "notes": ["The gradients are for atoms at rest. Vzz is the tensor's principal value of largest size. A coupling is the size of eQVzz/h, for the isotope's tabulated quadrupole moment Q (Stone, IAEA, INDC(NDS)-0833, 2021, and for Bi arXiv:2503.19488). A site's number counts its element's sites in the structure's order. The gradients are calculated with harder PAW data than usual, which can change the gradients at elements other than Bi by about a tenth.", "Spin–orbit coupling is left out, which can move the gradients at and beside Bi and At. In our tests it moved some heavy elements' by next to nothing, and Bi's in Bi₂Se₃ by over half.", "The remaining notes are on the crystal's structure and ground state.", "Nearly all the compounds of At from which the hull is built are copies of like elements' compounds, so a missing competing phase is likelier than usual.", "Spin–orbit coupling, left out unless a result names it, is strong in At. In our r²SCAN tests it raised four astatides' formation energies by 0.2 eV per At atom, lowered KAtF₄'s by as much, and narrowed the astatides' gaps by up to 0.9 eV.", "With spin–orbit coupling a gap in r²SCAN is usually too narrow, so it needn't be nearer the real one than the gap without."], "caution": "Some of these results are doubtful; see the notes after them.", "values": {"sites": {"Na": {"Vzz_1e21_V_per_m2": -0.85, "asymmetry": 0.19, "isotope": "23Na", "quadrupole_coupling_size_MHz": 2.14, "highest_NQR_line_MHz": 1.07}, "Bi": {"Vzz_1e21_V_per_m2": 4.16, "asymmetry": 0.98, "isotope": "209Bi", "quadrupole_coupling_size_MHz": 42.5, "highest_NQR_line_MHz": 6.5}, "At": {"Vzz_1e21_V_per_m2": 3.56, "asymmetry": 0.28}, "O1": {"Vzz_1e21_V_per_m2": 13.3, "asymmetry": 0.28, "isotope": "17O", "quadrupole_coupling_size_MHz": 8.2, "highest_NQR_line_MHz": 2.42}, "O2": {"Vzz_1e21_V_per_m2": 13.4, "asymmetry": 0.23, "isotope": "17O", "quadrupole_coupling_size_MHz": 8.32, "highest_NQR_line_MHz": 2.47}, "O3": {"Vzz_1e21_V_per_m2": 13.3, "asymmetry": 0.2, "isotope": "17O", "quadrupole_coupling_size_MHz": 8.24, "highest_NQR_line_MHz": 2.45}}}, "structure": {"cell": {"a": 5.671, "b": 5.806, "c": 9.901, "beta": 125.01}, "sites": [["Na", "4e", 0.2608, 0.0467, 0.7496], ["Bi", "2a", 0, 0, 0], ["At", "2d", 0.5, 0, 0.5], ["O", "4e", 0.14, 0.0407, 0.2483], ["O", "4e", 0.2498, 0.6998, 0.0565], ["O", "4e", 0.3597, 0.1988, 0.0571]], "relaxed_in": "r²SCAN", "starting_structure": "a guess, made by putting other elements into another crystal's structure, with its cell estimated from like compounds, by learned potentials and a fit to DFT's volumes"}, "ground_state": {"method": "r²SCAN", "program": "dft", "energy_above_hull_meV_per_atom": 29, "magnetic_order": "none"}, "notes_on_the_results": {"notes": ["By Löwdin's projections, Bi's p orbital along the axis of Vzz holds 0.56 electrons, and the two across it 0.57 each on average. These counts move charge from anions to cations, so they compare only between sites with like neighbours, and to about 0.03 electron. In our tests an imbalance of under 0.2 electron followed the gradient poorly.", "Where the asymmetry is near 1, Vzz's sign and axis say little.", "The remaining notes are on the crystal's structure and ground state.", "At its size, the gap in r²SCAN is typically 20 to 40% too narrow, by our tests, and can be under half the real one."]}, "run_times": {"this_property": ["r²SCAN single point with electric field gradients (20 atoms, 150 k-points, 800 eV cutoff): 41 s on 16 vCPUs (Intel Xeon).", "r²SCAN single point (20 atoms, 150 k-points): 16 s on 16 vCPUs (Intel Xeon).", "Together these used 15 vCPU-minutes."]}}